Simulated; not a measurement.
{"step": "CHCHCHCHCH* → CHCHCCHCH* + H*", "face": "θ-CuAl₂(001)", "about": "Part of a network of reactions for the thermal atomic layer deposition of CuAl2 on itself. The slab was cut from the crystal at rev-vdW-DF2's lattice (a = 6.044, c = 4.870 Å), and is 7.1 Å thick, with its lowest 55% of atoms held and Al outermost. In rev-vdW-DF2 it had the lowest surface energy of 29 endings of 9 low-index faces that aren't polar, each in its smallest cell, at chemical potentials midway between those of the film's equilibria with its two neighbouring solids. In rev-vdW-DF2's tests of this slab with Cl, CO and an adatom, a finer k-mesh than the energies' moved an energy of adsorption by up to 0.07 eV (5.8%), a wider cell (where the site was the same) by 0.02 eV (1.8%), and more held layers by 0.10 eV (8.0%), where the percentages are of those energies' mean size. The film is taken to be this form of the crystal, though it may grow in another, or be amorphous.", "method": "Plane-wave PAW DFT in our DFT code. rev-vdW-DF2 made the structures and vibrations, from starts that learned potentials proposed, and r²SCAN+rVV10, optB88-vdW and RPBE are single points on those structures. optB88-vdW is close kin to rev-vdW-DF2, so their agreement shows little, and RPBE has no dispersion, so it binds large fragments too weakly. A star marks what is adsorbed. Each fragment is alone in its cell on a clean face, where a film that grows is crowded and rough. Energies are electronic, with no zero-point energy unless they say so. The slab is Al64Cu24, with its lowest 48 atoms held, in a cell of 1.46 nm² by 25 Å, with a dipole correction. Its k-mesh is 3×3 for structures and 3×3 for energies, which are extrapolated from a Gaussian smearing of 0.2 eV. Each energy had a search for lower electronic states. rev-vdW-DF2's also tested for a magnet, and the other methods have spin only where it found one. Wavenumbers are with the slab held still, so by the reduced mass the stretch of a bond to one of its atoms is too low, by up to about half where that atom is much the lighter. Reactants and products are each at their lowest found, and apart, from runs that aren't among those timed here. Atoms count as bonded within 1.22 times the sum of their covalent radii plus 0.1 Å, and hollows of different stacking aren't told apart.", "search": "The learned potential PET-MAD began 18 scans and 40 guesses with the bonds half made, and refined the lowest, which it also tried at 24 other places. Another learned potential climbed from 32 copies of the lowest tops. DFT tried 3 of the lowest paths, and a lower one may exist. Moves between sites and conformers are taken to be faster than the step. One calculator jumped between all these structures, which is the likely cause of any warning on its trajectory's energy.", "known_errors": ["Against 15 barriers of small molecules on Ru, Rh, Ir and NiAl, derived from measurements (three are those of functionals that match molecular beams, one of them RPBE), the mean absolute error was 0.41 eV (46% of the mean size) in rev-vdW-DF2, 0.50 (55%) in r²SCAN+rVV10, 0.35 (39%) in optB88-vdW and 0.16 (18%) in RPBE. On average rev-vdW-DF2 put the 7 from the gas 0.56 eV (77%) too low, the 5 splittings on the surface 0.29 eV (31%) too low and the 3 recombinations 0.28 eV (22%) too high. In rev-vdW-DF2, 29 differences between them of over 0.2 eV (0.87 on average) were 58% off, and 86% had the right sign. So rev-vdW-DF2 missed our pass mark (0.2 eV and 25%, with differences under 50% off and 85% right in sign). RPBE met it. Trends between faces are barely tested. No measured case had a halogen, a precursor or a large ligand, or was on Mo or a silicide.", "A random 162 steps were searched again on PET-MAD alone, about three times as hard and from another seed. In rev-vdW-DF2 its top was over 0.1 eV lower (about 14% of a typical barrier) in 24, and that much higher in 11. Only 10 of the lower ones were converged saddles that lead to the products, and those were at most 0.5 eV lower.", "As a test of the program alone, VASP made r²SCAN+rVV10 single points on the same structures for 1099 steps of smaller fragments without spin. Its barriers differed from our DFT code's by a mean 0.004 eV (0.6% of their mean size), and by at most 0.03."], "outcome": "The top is a saddle that was converged on DFT's forces, with a negative curvature along its mode. DFT relaxations from its two sides gave the structures before and after it. Those could stop at 0.05 eV/Å, so either may be a shelf and no true minimum.", "top_above_the_reactants_eV": {"rev-vdW-DF2": 1.03, "r²SCAN+rVV10": 1.04, "optB88-vdW": 1.08, "RPBE": 1.01, "range": "0.07 eV, 7% of their mean size (0.05 eV without RPBE)"}, "reaction_energy_eV": {"rev-vdW-DF2": 0.14, "r²SCAN+rVV10": 0.19, "optB88-vdW": 0.05, "RPBE": 0.01, "range": "0.18 eV, of values near zero (0.14 eV without RPBE)", "signs": "too near zero to tell"}, "rates": {"about": "By transition-state theory, at kT/h over the highest in free energy of the top and the two sides, with no tunnelling, diffusion or count of equivalent paths. Where two fragments meet, a constant is per site, and is to be multiplied by both coverages. The adsorbate's atoms vibrate harmonically on a rigid slab, with imaginary modes and those under 50 cm⁻¹ raised to that, which understates the entropy of what is loosely bound.", "°C": [200, 300, 400], "forward": {"rev-vdW-DF2_zero_point_change_to_the_top_eV": -0.15, "rev-vdW-DF2_prefactor_over_the_top_at_300_°C_per_s": "2.1e+13", "log10_rate_constant_per_s": {"rev-vdW-DF2": [3.8, 5.5, 6.8], "r²SCAN+rVV10": [3.8, 5.5, 6.7], "optB88-vdW": [3.3, 5.1, 6.4], "RPBE": [4.1, 5.8, 6.9], "range": [0.8, 0.7, 0.5], "range_without_RPBE": [0.5, 0.4, 0.4]}}, "backward": {"rev-vdW-DF2_zero_point_change_to_the_top_eV": -0.05, "rev-vdW-DF2_prefactor_over_the_top_at_300_°C_per_s": "5.6e+12", "log10_rate_constant_per_s": {"rev-vdW-DF2": [3.7, 5.3, 6.4], "r²SCAN+rVV10": [4.2, 5.7, 6.8], "optB88-vdW": [2.2, 4.1, 5.4], "RPBE": [2.6, 4.4, 5.7], "range": [2.0, 1.6, 1.4], "range_without_RPBE": [2.0, 1.6, 1.4]}}}, "in_rev-vdW-DF2": {"apart": {"CHCHCHCHCH*": "C to 2 Al (×2); C to 1 Al (×2)", "CHCHCCHCH*": "C to 2 Al (×2); C to 1 Al", "H*": "H to 1 Al"}, "along_the_path": {"before": {"eV_against_the_top_on_the_structures_mesh": -0.6, "parting_C5–H6_Å": 1.1, "bonded": "C to 2 Al; C to 1 Al (×2)"}, "top": {"eV_against_the_top_on_the_structures_mesh": 0.0, "parting_C5–H6_Å": 1.53, "bonded": "C to 2 Al (×2); C to 1 Al; H to 1 Al and 1 Cu"}, "after": {"eV_against_the_top_on_the_structures_mesh": -0.5, "parting_C5–H6_Å": 2.9, "bonded": "C to 2 Al (×2); C to 1 Al; H to 1 Al and 1 Cu"}}, "at_the_top": {"bonds_to_the_slab_Å": {"C1–Al(s)": [2.06, 2.08], "C5–Al(s)": [2.01], "H6–Cu(s)": [1.74], "H6–Al(s)": [1.93], "C9–Al(s)": [2.12, 2.15]}, "own_bonds_Å": {"C1–C3": 1.42, "C3–C5": 1.41, "C5–C7": 1.42, "C7–C9": 1.41}, "bader_charge_e": -2.91, "bader_charges_e": {"C1": -1.15, "C3": -0.02, "C5": -0.6, "C7": -0.03, "C9": -1.04}, "work_function_eV": {"clean": 4.06, "with_it": 3.84}, "d_band_centre_of_the_bonded_atoms_when_clean_eV": -3.8, "largest_move_of_a_slab_atom_Å": 0.44, "wavenumbers_cm-1": "851i 160 165 229 271 344 354 362 444 472 547 599 741 765 786 886 914 973 1017 1074 1193 1206 1229 1246 1395 1420 2943 2943 2964 2965", "structure_Å": "C1 0.00 0.00 1.50; H2 0.64 0.67 2.10; C3 -0.68 -0.98 2.29; H4 -0.49 -0.99 3.37; C5 -1.47 -2.00 1.74; H6 -0.58 -2.56 0.63; C7 -1.94 -3.13 2.47; H8 -1.77 -3.16 3.56; C9 -2.51 -4.23 1.82; H10 -2.79 -5.07 2.48; Al(s) 1.12 -0.89 -0.02; Al(s) -0.95 1.08 0.04; Al(s) -2.22 -1.88 -0.12; Cu(s) 0.05 -2.96 -0.94; Al(s) -3.85 -4.06 0.19; Al(s) -1.18 -5.00 0.31"}}, "run_times": ["a search for a fragment's poses with the learned potential PET-MAD (98 atoms): 871 s on 16 vCPUs (AMD EPYC).", "a search for a step's saddles with the learned potential PET-MAD (98 atoms): 1,087 s on 16 vCPUs (AMD EPYC).", "rev-vdW-DF2 search for a saddle and its ends in our DFT code, with the learned potential PET-MAD choosing the steps, 2 runs (98 atoms): 1,218 to 1,806 s each on 16 vCPUs (AMD EPYC, Intel Xeon).", "rev-vdW-DF2 relaxation of a slab in our DFT code (88 atoms): 45 s on 16 vCPUs (AMD EPYC).", "rev-vdW-DF2 single point on a slab in our DFT code, with a search for lower electronic states, 3 runs (88 to 98 atoms): 29 to 243 s each on 16 vCPUs (AMD EPYC).", "r²SCAN+rVV10 single point on a slab in our DFT code, with a search for lower electronic states, 2 runs (88 to 98 atoms): 112 to 322 s each on 16 vCPUs (AMD EPYC, Intel Xeon).", "optB88-vdW single point on a slab in our DFT code, with a search for lower electronic states, 2 runs (88 to 98 atoms): 32 to 56 s each on 16 vCPUs (AMD EPYC).", "RPBE single point on a slab in our DFT code, with a search for lower electronic states, 2 runs (88 to 98 atoms): 30 to 34 s each on 16 vCPUs (AMD EPYC).", "searches for saddles and their ends with a learned potential, and not DFT (98 atoms): 18 s on one shared H100.", "rev-vdW-DF2 force constants of an adsorbate by finite differences in our DFT code, 2 runs (98 atoms): 727 to 908 s each on 16 vCPUs (AMD EPYC, Intel Xeon)."]}